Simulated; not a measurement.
{"material": "amorphous SiO₂/largely crystalline HfO₂ with an oxide layer of 75% Rb and 25% Ga", "family": "dipole layers between amorphous silica and largely crystalline hafnia", "design": {"dopant": "Ga", "codopant": "Rb", "share": 75}, "added_cations_1e14_per_cm2": {"Ga": 1.81, "Rb": 5.44}, "method": "Learned potentials made this structure. NEP89 quenched the two films, and PET-MAD relaxed them, and then, with every mass set to 25 u, melted the middle of the stack at 5000 K, held it at 3200 K for 4.5 ps, cooled it to 1400 K in 9 ps and then to 100 K, and relaxed it. r²SCAN at 500 eV (PAW, Γ point, dipole correction) then relaxed it for up to 12 steps, towards 0.12 eV/Å. Atoms tagged 0 stayed where the potentials put them, and those tagged 2 moved as one body. The undoped stacks' and crystalline oxides' values were calculated beforehand in the DFT code, with the same PAW files. A threshold shift is the vacuum step of a blank, which is the same stack with a layer of HfO₂, less this stack's.", "check_against_measurements": "This method missed its check: for six elements, differences between mean shifts were 0.32 V off, where 0.25 was allowed and predicting no change gives 0.44. That supports a large change's direction, and not its size. The other quantities are unchecked. No measured shift was compared for Ga. No measured shift was compared for Rb.", "limits": "There is no silicon channel, gate metal or fixed charge, and the layer was put at the interface by hand. The potentials have no explicit long-range electrostatics. PET-MAD's energies favour large dipoles more than r²SCAN's do, so it probably exaggerates differences between layers. The slab's free faces can set its gap. The melt's height is fixed by an assumed volume for each oxide, which the added thickness mostly repeats.", "note": "This is one small glass. Its step scatters from glass to glass by 0.6 to 1.2 V, depending on the layer, so only the mean of many is a prediction. A state's shares are as the DFT code divides it among the atoms, and another division would give other shares.", "zero_of_the_shifts": "The blank only adds HfO₂ to HfO₂, which should shift nothing, yet its vacuum step lies 0.26 ± 0.05 V from that of the stack with no layer, for an unknown cause. So the zero of these shifts is unsure by about that much, and those from the blank were mostly more negative than the measured ones.", "threshold_shift_of_all_cells_V": {"mean": -1.394, "standard_error": 0.114, "cells": 125, "mean_from_the_stack_with_no_layer": -1.127}, "r2SCAN": {"vacuum_step_hafnia_less_silica_eV": 2.689, "slab_gap_eV": 1.377, "highest_filled_state_shares": {"O": 0.95, "Si": 0.0, "Hf": 0.05, "Rb": 0.0, "Ga": 0.0}, "lowest_empty_state_shares": {"O": 0.63, "Si": 0.35, "Hf": 0.0, "Rb": 0.02, "Ga": 0.0}, "threshold_shift_V": -4.249, "largest_force_left_eV_per_angstrom": 0.088, "dopants": {"Ga": {"effective_coordination_number": 3.9, "oxygen_bond_angstrom": 1.848, "share_of_its_oxygens_on_Si": 0.25, "share_of_its_oxygens_on_Hf": 0.75}, "Rb": {"effective_coordination_number": 4.95, "oxygen_bond_angstrom": 2.856, "share_of_its_oxygens_on_Si": 0.63, "share_of_its_oxygens_on_Hf": 0.37}}, "Si_O_Si_bridges": 46, "oxygens_on_one_Si": 4, "O_O_bonds": 0}, "structure_from_the_learned_potentials": {"cell_angstrom": [10.5, 10.5, 29.0], "elements": "O O Si O O O O Si Si O O Si O O O Si O O Si Si Si O O Si O O O Si O O Si Si O O O O O Si Si O O O Si Si O O Si O O Si O O O O O O O O O Si O Si Si O O O O Si Si O O Si O Hf O Hf O Hf Hf O O Hf Hf O O O O Hf O O O O O O O Hf O Hf O Hf O Hf O O Hf O O Hf O O O Hf O Hf O O O O O Hf O O O Hf O O O O Hf Hf O Hf Hf Hf O O O Hf O O O O O Hf Rb Rb O Ga Rb O O O O Rb O Rb Ga Rb", "tags": "01110100010100111001001000001100110001001010111011101010000110101111011111221112112122221122211211111212211122222222111112111212122112122221122211111111111111", "positions_angstrom": [[2.293, 9.936, 7.133], [7.609, 0.498, 10.077], [5.713, 7.103, 12.28], [3.386, 4.639, 11.062], [10.026, 10.475, 7.338], [9.574, 6.32, 12.18], [7.614, 9.796, 6.029], [3.198, 8.731, 6.538], [0.568, 2.601, 8.606], [4.07, 1.203, 12.443], [9.346, 1.275, 5.241], [3.569, 0.959, 10.955], [1.461, 1.271, 8.614], [9.196, 4.045, 5.372], [4.319, 1.114, 15.025], [7.027, 6.238, 9.614], [7.207, 7.173, 12.982], [6.15, 9.936, 8.185], [1.002, 10.329, 8.032], [7.266, 3.852, 11.457], [3.392, 6.002, 7.415], [3.493, 7.612, 7.691], [7.743, 4.611, 12.792], [0.441, 7.893, 5.738], [5.853, 1.203, 6.223], [0.282, 7.858, 7.38], [1.754, 5.787, 7.481], [6.083, 5.442, 6.68], [8.384, 7.194, 9.925], [4.829, 0.17, 10.246], [0.398, 6.431, 8.19], [9.341, 2.633, 6.162], [7.48, 4.734, 10.1], [3.462, 2.315, 10.026], [2.081, 8.043, 5.466], [0.166, 2.857, 7.064], [4.703, 9.292, 6.057], [3.094, 3.864, 9.643], [6.062, 10.117, 6.568], [10.09, 9.16, 5.157], [5.704, 3.483, 11.613], [6.029, 2.026, 8.684], [4.453, 4.289, 12.311], [9.2, 10.286, 5.933], [0.786, 9.416, 9.331], [1.489, 3.77, 9.278], [0.654, 9.958, 10.848], [9.614, 5.577, 7.594], [10.026, 0.574, 11.193], [3.44, 1.828, 13.863], [9.676, 2.369, 9.414], [6.267, 6.156, 8.123], [4.967, 5.73, 12.84], [4.55, 5.86, 6.213], [2.176, 0.03, 11.114], [10.116, 6.56, 5.226], [7.469, 5.895, 5.907], [5.995, 3.833, 6.684], [8.076, 2.392, 7.141], [6.133, 0.544, 9.353], [4.888, 8.383, 12.554], [9.087, 5.544, 6.018], [8.862, 1.466, 10.477], [3.85, 4.76, 8.384], [0.003, 8.567, 11.465], [3.853, 3.463, 13.55], [5.908, 6.795, 10.644], [9.772, 7.21, 10.835], [6.465, 2.39, 7.166], [8.21, 2.524, 11.514], [0.398, 6.57, 9.798], [8.339, 6.046, 13.263], [4.647, 7.828, 18.219], [8.099, 1.152, 19.688], [4.637, 0.718, 21.834], [8.129, 1.98, 23.413], [4.398, 10.385, 18.091], [1.098, 6.261, 19.708], [2.877, 3.633, 18.644], [6.375, 3.131, 23.842], [8.168, 7.813, 18.117], [6.452, 8.947, 18.318], [9.875, 4.565, 22.31], [1.262, 2.424, 18.13], [4.636, 5.968, 21.828], [9.882, 0.689, 23.787], [1.126, 0.723, 21.829], [4.631, 7.227, 23.41], [1.259, 4.947, 18.172], [8.093, 2.699, 18.272], [9.885, 8.38, 23.84], [8.132, 8.696, 22.026], [4.634, 8.694, 22.021], [6.304, 2.133, 19.899], [6.05, 9.349, 16.312], [4.63, 1.98, 23.413], [6.476, 4.858, 19.979], [4.652, 6.375, 19.68], [9.849, 7.404, 20.068], [6.219, 3.63, 18.326], [8.707, 5.288, 17.964], [1.127, 1.98, 23.411], [1.004, 10.176, 18.234], [1.126, 3.447, 22.02], [1.128, 7.231, 23.406], [2.861, 10.085, 20.149], [2.844, 4.845, 20.241], [10.0, 3.61, 18.37], [6.386, 0.689, 23.784], [4.629, 3.442, 22.018], [2.879, 5.938, 23.772], [9.882, 9.817, 22.313], [8.125, 5.973, 21.829], [2.878, 4.561, 22.307], [8.127, 3.446, 22.022], [1.121, 5.971, 21.826], [4.467, 5.024, 18.194], [2.832, 7.348, 19.865], [6.44, 7.383, 19.861], [9.841, 8.908, 18.687], [0.981, 7.698, 18.151], [2.879, 8.378, 23.838], [2.887, 2.156, 20.067], [4.602, 1.036, 19.711], [6.636, 4.304, 16.445], [6.38, 5.938, 23.786], [9.912, 4.822, 20.151], [6.379, 8.379, 23.843], [2.784, 8.867, 18.381], [6.385, 9.813, 22.315], [8.137, 0.722, 21.831], [1.154, 1.02, 19.723], [8.163, 6.287, 19.644], [6.378, 4.564, 22.312], [9.926, 2.108, 19.863], [9.877, 3.132, 23.84], [2.879, 0.688, 23.78], [8.131, 7.228, 23.414], [2.878, 3.129, 23.838], [2.942, 9.025, 16.33], [9.89, 10.116, 20.261], [1.132, 8.697, 22.016], [9.876, 5.939, 23.782], [2.882, 9.813, 22.313], [0.964, 6.443, 15.849], [3.163, 7.774, 10.553], [6.316, 10.108, 20.06], [4.39, 10.152, 16.194], [6.488, 10.32, 13.595], [8.26, 10.306, 18.214], [1.882, 1.729, 13.931], [9.847, 3.621, 16.246], [8.836, 5.915, 14.762], [0.376, 0.866, 15.915], [4.536, 2.508, 18.13], [0.112, 3.537, 13.417], [8.371, 4.689, 16.191], [5.057, 6.567, 15.763]]}, "structure_after_r2SCAN": {"cell_angstrom": [10.5, 10.5, 29.0], "elements": "O O Si O O O O Si Si O O Si O O O Si O O Si Si Si O O Si O O O Si O O Si Si O O O O O Si Si O O O Si Si O O Si O O Si O O O O O O O O O Si O Si Si O O O O Si Si O O Si O Hf O Hf O Hf Hf O O Hf Hf O O O O Hf O O O O O O O Hf O Hf O Hf O Hf O O Hf O O Hf O O O Hf O Hf O O O O O Hf O O O Hf O O O O Hf Hf O Hf Hf Hf O O O Hf O O O O O Hf Rb Rb O Ga Rb O O O O Rb O Rb Ga Rb", "tags": "01110100010100111001001000001100110001001010111011101010000110101111011111221112112122221122211211111212211122222222111112111212122112122221122211111111111111", "positions_angstrom": [[2.293, 9.936, 7.133], [7.618, 0.546, 10.071], [5.694, 7.34, 12.169], [3.356, 4.761, 10.978], [10.026, 10.475, 7.338], [9.539, 6.389, 12.084], [7.614, 9.796, 6.029], [3.198, 8.731, 6.538], [0.568, 2.601, 8.606], [4.043, 1.411, 12.419], [9.346, 1.275, 5.241], [3.564, 1.032, 10.966], [1.461, 1.271, 8.614], [9.196, 4.045, 5.372], [4.282, 1.594, 14.969], [7.029, 6.35, 9.604], [7.203, 7.351, 12.792], [6.15, 9.936, 8.185], [1.002, 10.329, 8.032], [7.267, 3.998, 11.517], [3.392, 6.002, 7.415], [3.493, 7.612, 7.691], [7.747, 4.756, 12.85], [0.441, 7.893, 5.738], [5.853, 1.203, 6.223], [0.282, 7.858, 7.38], [1.754, 5.787, 7.481], [6.083, 5.442, 6.68], [8.397, 7.312, 9.824], [4.817, 0.231, 10.248], [0.398, 6.431, 8.19], [9.341, 2.633, 6.162], [7.494, 4.88, 10.155], [3.45, 2.362, 9.99], [2.081, 8.043, 5.466], [0.166, 2.857, 7.064], [4.703, 9.292, 6.057], [3.074, 3.897, 9.632], [6.062, 10.117, 6.568], [10.09, 9.16, 5.157], [5.689, 3.684, 11.632], [6.029, 2.026, 8.684], [4.42, 4.518, 12.255], [9.2, 10.286, 5.933], [0.786, 9.447, 9.34], [1.473, 3.792, 9.245], [0.648, 10.035, 10.856], [9.614, 5.577, 7.594], [10.012, 0.64, 11.184], [3.345, 2.113, 13.786], [9.665, 2.399, 9.396], [6.267, 6.156, 8.123], [4.889, 5.994, 12.709], [4.55, 5.86, 6.213], [2.179, 0.085, 11.106], [10.116, 6.56, 5.226], [7.469, 5.895, 5.907], [5.995, 3.833, 6.684], [8.076, 2.392, 7.141], [6.135, 0.551, 9.372], [4.892, 8.639, 12.422], [9.087, 5.544, 6.018], [8.843, 1.548, 10.503], [3.85, 4.76, 8.384], [0.002, 8.631, 11.445], [3.701, 3.752, 13.449], [5.88, 6.992, 10.532], [9.756, 7.297, 10.781], [6.465, 2.39, 7.166], [8.151, 2.63, 11.481], [0.397, 6.61, 9.781], [8.314, 6.248, 13.21], [4.657, 8.625, 18.238], [8.105, 1.984, 19.686], [4.644, 1.592, 21.828], [8.136, 2.854, 23.406], [4.438, 11.158, 18.072], [1.102, 7.087, 19.719], [2.887, 4.453, 18.66], [6.382, 4.005, 23.835], [8.196, 8.621, 18.103], [6.472, 9.74, 18.355], [9.882, 5.44, 22.304], [1.283, 3.229, 18.119], [4.643, 6.842, 21.822], [9.889, 1.564, 23.781], [1.132, 1.598, 21.823], [4.638, 8.102, 23.404], [1.27, 5.765, 18.162], [8.099, 3.531, 18.274], [9.892, 9.255, 23.833], [8.139, 9.57, 22.02], [4.641, 9.569, 22.015], [6.296, 2.976, 19.888], [6.075, 9.981, 16.279], [4.637, 2.854, 23.406], [6.482, 5.71, 19.955], [4.667, 7.19, 19.693], [9.846, 8.245, 20.08], [6.195, 4.428, 18.347], [8.719, 6.089, 17.912], [1.134, 2.855, 23.405], [1.021, 10.983, 18.247], [1.133, 4.322, 22.014], [1.135, 8.105, 23.4], [2.88, 10.938, 20.125], [2.858, 5.707, 20.221], [10.033, 4.42, 18.405], [6.392, 1.564, 23.778], [4.636, 4.316, 22.012], [2.885, 6.812, 23.766], [9.889, 10.692, 22.307], [8.132, 6.848, 21.823], [2.884, 5.435, 22.301], [8.133, 4.321, 22.016], [1.127, 6.845, 21.82], [4.488, 5.83, 18.192], [2.835, 8.188, 19.877], [6.466, 8.228, 19.857], [9.842, 9.731, 18.715], [0.973, 8.509, 18.169], [2.886, 9.252, 23.832], [2.899, 3.001, 20.075], [4.605, 1.853, 19.701], [6.6, 5.003, 16.394], [6.387, 6.812, 23.78], [9.917, 5.677, 20.125], [6.386, 9.254, 23.837], [2.774, 9.659, 18.425], [6.392, 10.688, 22.309], [8.144, 1.597, 21.825], [1.17, 1.852, 19.729], [8.18, 7.105, 19.631], [6.385, 5.439, 22.306], [9.942, 2.955, 19.861], [9.884, 4.006, 23.833], [2.886, 1.563, 23.774], [8.138, 8.102, 23.408], [2.885, 4.004, 23.832], [2.914, 9.685, 16.347], [9.881, 10.986, 20.244], [1.138, 9.572, 22.01], [9.882, 6.814, 23.776], [2.889, 10.688, 22.307], [0.846, 7.286, 15.914], [3.072, 7.796, 10.629], [6.328, 10.958, 20.045], [4.402, 10.742, 16.242], [6.474, 10.638, 13.705], [8.261, 11.132, 18.196], [1.789, 1.956, 13.762], [9.882, 4.305, 16.266], [8.835, 6.377, 14.678], [0.263, 1.607, 16.009], [4.523, 3.3, 18.109], [0.457, 4.236, 13.764], [8.353, 5.292, 16.251], [5.024, 7.278, 15.84]]}, "run_times": ["melt and quench of 2 cells with the learned potential PET-MAD, 64 runs (158 atoms): 2,617 to 5,335 s each on 4 vCPUs (AMD EPYC, Intel Xeon).", "r²SCAN relaxation, 125 runs (158 atoms): 124 to 1,173 s each on 16 vCPUs (AMD EPYC, Intel Xeon).", "HSE06 single point, 4 runs (158 atoms): 615 to 832 s each on 16 vCPUs (Intel Xeon)."]}